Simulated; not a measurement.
{"formula": "YCuZnP2", "space_group": "P3m1", "property": "elastic stiffness", "method": {"name": "r²SCAN, from the stresses under strains of about 1% with the atoms relaxed, at 0 K", "program": "dft", "known_error": "In our tests of r²SCAN on semiconductors and insulators without moments, the bulk modulus was typically 6% from the measured one (167 crystals), and the shear modulus 4%, mostly too high (57)."}, "notes": ["The constants are the independent ones, in Voigt's notation, with x along a and y in the plane of a and b.", "The first three moduli are a polycrystal's, as Hill's means of Reuss's and Voigt's bounds, and they give the sound speeds and the Debye temperature. The hydrostatic bulk modulus is a single crystal's, in the limit of zero pressure. The minimum conductivity is Cahill's estimate of what vibrations alone would carry in the same solid fully disordered, at high temperature, and isn't the crystal's.", "An elastically stable crystal can still have unstable vibrations."], "caution": "The crystal's structure or ground state is in some doubt; see the notes after the results.", "structure": {"cell": {"a": 3.954, "c": 6.54}, "sites": [["Y", "1a", 0, 0, 0], ["Cu", "1b", "1/3", "2/3", 0.3443], ["Zn", "1c", "2/3", "1/3", 0.6078], ["P", "1b", "1/3", "2/3", 0.7277], ["P", "1c", "2/3", "1/3", 0.2415]], "relaxed_in": "r²SCAN", "starting_structure": "a calculated one from the Materials Project"}, "values": {"bulk_modulus_GPa": 98.7, "shear_modulus_GPa": 53.7, "young_modulus_GPa": 136, "poisson_ratio": 0.27, "elastically_stable": true, "elastic_constants_GPa": {"C11": 199, "C12": 50.8, "C13": 51.0, "C33": 186, "C44": 35.1, "C14": 7.8}, "density_g_per_cm3": 5.25, "hydrostatic_bulk_modulus_GPa": 98.6, "bulk_modulus_bounds_GPa": [98.6, 98.7], "shear_modulus_bounds_GPa": [49.8, 57.5], "universal_anisotropy_index": 0.77, "bulk_over_shear_modulus": 1.84, "young_moduli_along_x_y_z_GPa": [175, 175, 165], "linear_compressibilities_along_x_y_z_per_TPa": [3.27, 3.27, 3.59], "longitudinal_sound_speed_km_per_s": 5.7, "transverse_sound_speed_km_per_s": 3.2, "mean_sound_speed_km_per_s": 3.56, "debye_temperature_K": 406, "minimum_lattice_thermal_conductivity_W_per_m_K": 0.99}, "ground_state": {"method": "r²SCAN", "program": "dft", "energy_above_hull_meV_per_atom": 0, "magnetic_order": "none"}, "notes_on_the_results": {"notes": ["The remaining notes are on the crystal's structure and ground state.", "In r²SCAN, a gap as narrow as this crystal's is often half the real one, or less."]}, "run_times": {"this_property": ["r²SCAN relaxation in a fixed cell for the elastic constants, 5 runs (5 atoms, 3,179 k-points): from 46 s (4 steps) to 2.4 min (5 steps) on 16 vCPUs (AMD EPYC), summing to 9.7 min.", "r²SCAN single point for the elastic constants (5 atoms, 3,179 k-points): 30 s on 4 vCPUs (AMD EPYC).", "Together these used 2.6 vCPU-hours."]}}